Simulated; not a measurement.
{"material": "amorphous Co₆₈Ga₂₀Zr₁₂", "nominal_atomic_percent": {"Co": 68.0, "Ga": 20.0, "Zr": 12.0}, "how_its_cells_were_made": "The learned potential PET-OMat-S 1.0 cooled 4 melts of about 100 atoms (starting temperature 1500 to 1700 K) at 12 to 13 K/ps, with its pressure corrected to DFT's, to 45% of their starting temperature, and then to 300 K in a few ps. VASP, in r²SCAN at one k-point, with collinear spin from a ferromagnetic start, then relaxed each glass's atoms and volume at 0 K. So fast a quench leaves more disorder than a real glass has, and the composition may really crystallise or unmix.", "cell": "Number 1 of 4. One cell's values scatter about the glass's.", "atoms_in_the_cell": {"Co": 68, "Ga": 20, "Zr": 12}, "structure": {"method": "A learned potential's quench, relaxed in r²SCAN by VASP.", "cubic_cell_side_angstrom": 10.908, "positions_angstrom": {"Co": [[5.86, 8.95, 8.19], [7.38, 3.46, 2.56], [6.71, 5.25, 0.75], [7.97, 3.78, 8.05], [10.26, 4.5, 8.63], [9.39, 8.59, 10.51], [0.0, 6.75, 6.03], [7.78, 8.47, 3.3], [2.74, 3.6, 8.65], [10.76, 4.94, 0.08], [1.36, 1.72, 0.75], [8.71, 9.85, 1.55], [0.7, 3.01, 9.84], [6.25, 3.19, 9.83], [6.95, 10.84, 3.05], [6.53, 5.43, 9.02], [7.78, 6.07, 3.08], [2.27, 0.27, 6.31], [7.73, 1.48, 9.09], [8.44, 6.93, 5.5], [5.64, 4.99, 3.25], [5.28, 9.16, 3.82], [8.56, 5.84, 10.18], [2.11, 0.08, 2.36], [6.42, 6.75, 7.1], [4.8, 5.52, 5.59], [10.38, 2.88, 1.31], [5.81, 7.19, 2.32], [9.09, 0.15, 6.25], [9.02, 4.94, 1.58], [9.55, 3.54, 3.71], [5.32, 3.8, 7.71], [9.91, 5.85, 4.0], [10.75, 0.2, 2.02], [3.95, 6.99, 3.84], [9.01, 10.58, 3.85], [0.92, 4.51, 4.93], [8.71, 6.09, 7.67], [0.56, 9.12, 3.27], [7.76, 7.49, 0.91], [1.56, 1.01, 8.95], [7.77, 7.79, 8.92], [5.72, 0.42, 8.65], [1.03, 2.52, 3.0], [6.21, 9.32, 1.46], [5.07, 3.12, 5.33], [0.52, 8.92, 0.95], [4.79, 10.46, 6.6], [3.1, 4.05, 6.25], [8.9, 1.54, 2.43], [4.06, 5.95, 1.31], [1.19, 5.17, 7.34], [6.26, 7.03, 4.63], [0.42, 4.76, 2.46], [9.83, 2.16, 8.32], [1.47, 8.66, 5.77], [2.51, 6.4, 5.77], [1.73, 5.43, 9.64], [5.35, 2.34, 3.16], [3.29, 2.14, 2.08], [1.48, 7.53, 7.88], [7.57, 1.76, 4.37], [7.3, 9.77, 10.35], [4.32, 4.76, 10.14], [0.49, 9.19, 9.37], [9.89, 4.65, 6.27], [9.88, 8.39, 7.54], [2.25, 3.95, 0.73]], "Ga": [[10.61, 6.84, 9.36], [4.83, 10.09, 10.5], [9.95, 7.29, 1.93], [2.02, 10.48, 10.84], [9.91, 8.83, 5.14], [8.37, 10.18, 8.33], [0.21, 10.62, 7.44], [3.82, 1.72, 7.38], [5.06, 3.59, 1.19], [1.38, 6.88, 3.74], [3.03, 9.93, 4.43], [8.71, 3.32, 10.48], [5.43, 0.65, 4.75], [4.44, 8.13, 6.05], [4.59, 0.15, 2.16], [2.61, 7.7, 10.13], [2.91, 1.95, 4.62], [9.3, 2.4, 5.86], [6.79, 1.76, 6.81], [1.59, 6.39, 1.12]], "Zr": [[5.53, 7.38, 10.48], [3.85, 6.12, 8.01], [7.17, 9.38, 5.84], [3.3, 8.59, 1.85], [6.87, 1.2, 0.71], [0.44, 0.44, 4.6], [10.06, 0.5, 10.43], [3.03, 9.71, 8.23], [3.08, 4.5, 3.39], [1.04, 2.54, 6.83], [3.8, 1.86, 10.26], [7.34, 4.45, 5.39]]}}, "density": {"method": "The volume that VASP's r²SCAN gave after the learned potential's quench.", "known_error": "Against 31 measured amorphous metals it was 3% high on average, and its root-mean-square error in a change was 9%.", "g_per_cm3": 8.31}}